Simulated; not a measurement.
{"material": "Ga(010) on VN(001) (rock salt structure)", "family": "metal films on conducting carbides and nitrides", "design": {"metal": "Ga(010)", "substrate": "VN(001)"}, "interface": "Ga(010) on VN(001) (rock salt structure)", "metal_structure": "α-gallium", "model": "A clean film on a clean face, at 0 K. It is strained to a common cell with at least six of its atoms to a layer, and never to a smaller one or a multiple of that, even where the two lattices match, so it usually meets the face at many different sites. The work of adhesion is the work to part them, or twice the metal's surface energy if that is less. The contact angle follows from it by the Young–Dupré equation.", "method": "r²SCAN+rVV10 with PAW at 450 eV, in the DFT code. The learned potential PET-MAD searched for the face's reconstruction and the film's placing, and DFT relaxed the lowest that it found, with the ceramic's lower half held and the film's outer layers rigid. There is no dipole correction. Each material's crystal and surface energy, and an insulator's band edges, were calculated once beforehand, and aren't among this design's timed runs.", "check_against_measurements": {"summary": "The work of adhesion was compared with published wetting, mostly read at second hand (Samsonov 1980, Xiao 1996, Nicholas 1998, Frage 2002, and others). Nearly all is of liquid drops, whose works were divided by 0.78, the median ratio of the liquids' measured tensions to the calculated surface energies. Only six pairs on these crystals were scored, too few for a verdict. Changes between Ag, Cu, Co and Ni on TiN were 0.89 J/m² off, against 1.68 for predicting none. The one change of substrate was 2.7 J/m² off, against a single doubtful angle for Co on ZrN, so the least change is supported only for a change of metal. On TiN and TiC, Ag, Cu, Co and Sn came out 0.5 to 1.2 J/m² too high. Pairs that reacted in the laboratory or were disputed were left out, though some are allowed here, such as Co on TiC. The angle was not scored, and the height is unchecked. Those six are all on the rock salt structure. Two that were found later, Cu on Mo₂C and Ag on Ti₂SnC, were missed by 0.1 and 0.2 J/m². The second was calculated to wet fully, so its value is just twice silver's surface energy. The other structures are unchecked, as are films of Sb, Bi and compounds.", "properties": {"work of adhesion": {"bar": "missed, with an error in a change of 1.30 J/m² where at most 0.45 was allowed, on 4 independent changes where 8 were needed", "least_change_taken_as_resolved": "1.5 J/m²"}}}, "caution": "Some of these results are doubtful; see the notes after them.", "work_of_adhesion_J_per_m2": 1.29, "work_to_part_J_per_m2": 1.29, "work_to_part_before_sides_relax_J_per_m2": 1.72, "work_to_part_by_PET_MAD_J_per_m2": 0.92, "given_back_as_sides_relax_J_per_m2": {"film": 0.17, "ceramic": 0.26}, "contact_angle_degrees": 91, "metal_surface_energy_J_per_m2": 1.32, "ceramic_surface_energy_mean_of_both_faces_J_per_m2": 1.33, "first_layer_above_highest_ceramic_atom_angstrom": 2.39, "first_layer_to_nearest_ceramic_atom": {"Ga–V": {"least_angstrom": 2.66, "mean_angstrom": 2.78, "film_atoms": 8, "film_atoms_near_the_least": 8, "near_means_within_angstrom": 0.35}, "Ga–N": {"least_angstrom": 2.02, "mean_angstrom": 2.79, "film_atoms": 8, "film_atoms_near_the_least": 1, "near_means_within_angstrom": 0.35}}, "in_the_top_angstrom_of_a_cell_of_the_bare_face": "1 N and 1 V", "area_angstrom2": 75.4, "film_principal_strains": [-0.0268, -0.0334], "angle_as_laid_between_film_shortest_in_plane_bond_and_face_shortest_repeat_degrees": 33.4, "k_mesh": [3, 3, 1], "crystals": ["Ga is indexed in Cmce, with a = 4.461 Å, b = 7.564 Å, c = 4.491 Å, as DFT relaxed it."], "structure_relaxed_by_PET_MAD": {"cell_angstrom": [[8.682, 0.0, 0.0], [0.0, 8.682, 0.0], [0.0, 0.0, 29.151]], "elements": ["V", "V", "V", "V", "V", "V", "V", "V", "V", "N", "N", "N", "N", "N", "N", "N", "N", "N", "V", "V", "V", "V", "V", "V", "V", "V", "V", "N", "N", "N", "N", "N", "N", "N", "N", "N", "V", "V", "V", "V", "V", "V", "V", "V", "V", "N", "N", "N", "N", "N", "N", "N", "N", "N", "V", "V", "V", "V", "V", "V", "V", "V", "V", "N", "N", "N", "N", "N", "N", "N", "N", "N", "Ga", "Ga", "Ga", "Ga", "Ga", "Ga", "Ga", "Ga", "Ga", "Ga", "Ga", "Ga", "Ga", "Ga", "Ga", "Ga", "Ga", "Ga", "Ga", "Ga", "Ga", "Ga", "Ga", "Ga", "Ga", "Ga", "Ga", "Ga", "Ga", "Ga", "Ga", "Ga", "Ga", "Ga", "Ga", "Ga", "Ga", "Ga", "Ga", "Ga", "Ga", "Ga", "Ga", "Ga", "Ga", "Ga", "Ga", "Ga"], "positions_angstrom": [[1.461, 1.445, 5.735], [1.461, 4.339, 5.735], [1.461, 7.233, 5.735], [4.355, 1.445, 5.735], [4.355, 4.339, 5.735], [4.355, 7.233, 5.735], [7.249, 1.445, 5.735], [7.249, 4.339, 5.735], [7.249, 7.233, 5.735], [0.011, 2.893, 5.5], [0.011, 5.787, 5.5], [0.011, 8.681, 5.5], [2.905, 2.893, 5.5], [2.905, 5.787, 5.5], [2.905, 8.681, 5.5], [5.799, 2.893, 5.5], [5.799, 5.787, 5.5], [5.799, 8.681, 5.5], [0.0, 0.0, 7.63], [0.0, 2.894, 7.63], [0.0, 5.788, 7.63], [2.894, 0.0, 7.63], [2.894, 2.894, 7.63], [2.894, 5.788, 7.63], [5.788, 0.0, 7.63], [5.788, 2.894, 7.63], [5.788, 5.788, 7.63], [1.447, 1.447, 7.63], [1.447, 4.341, 7.63], [1.447, 7.235, 7.63], [4.341, 1.447, 7.63], [4.341, 4.341, 7.63], [4.341, 7.235, 7.63], [7.235, 1.447, 7.63], [7.235, 4.341, 7.63], [7.235, 7.235, 7.63], [1.501, 1.428, 9.873], [1.414, 4.446, 9.875], [1.448, 7.126, 9.809], [4.26, 1.512, 9.899], [4.359, 4.253, 9.896], [4.496, 7.249, 9.81], [7.265, 1.528, 9.899], [7.288, 4.282, 9.96], [7.09, 7.248, 9.842], [0.044, 2.905, 9.719], [-0.067, 5.801, 9.702], [-0.007, -0.008, 9.706], [2.85, 2.93, 9.721], [2.956, 5.787, 9.698], [2.909, -0.025, 9.689], [5.803, 2.894, 9.725], [5.806, 5.714, 9.707], [5.783, 0.09, 9.715], [-0.061, 0.029, 11.644], [0.018, 2.695, 11.768], [0.179, 5.826, 11.724], [2.849, 0.071, 11.703], [2.926, 3.02, 11.77], [2.886, 5.742, 11.648], [5.914, -0.038, 11.728], [5.655, 2.813, 11.783], [5.669, 5.908, 11.728], [1.46, 1.418, 11.882], [1.438, 4.345, 11.862], [1.475, 7.264, 11.776], [4.3, 1.423, 11.885], [4.36, 4.377, 11.87], [4.319, 7.282, 11.765], [7.217, 1.438, 11.896], [7.255, 4.324, 11.841], [7.262, 7.191, 11.788], [5.301, 2.548, 14.462], [4.992, 6.437, 14.371], [0.396, 2.359, 14.489], [0.419, 6.458, 14.364], [2.805, 3.68, 14.495], [2.748, 8.222, 14.356], [7.275, 4.202, 13.874], [6.942, 8.242, 14.43], [4.844, 0.056, 15.986], [4.833, 4.443, 16.117], [0.504, 0.003, 15.922], [0.549, 4.41, 16.074], [2.693, 1.602, 16.022], [2.685, 6.035, 15.9], [7.074, 1.682, 16.087], [7.023, 5.988, 16.046], [2.688, 2.299, 18.444], [2.688, 6.64, 18.444], [7.029, 2.299, 18.444], [7.029, 6.64, 18.444], [4.858, 3.731, 18.444], [4.858, 8.072, 18.444], [0.517, 3.731, 18.444], [0.517, 8.072, 18.444], [2.688, 0.128, 19.869], [2.688, 4.469, 19.869], [7.029, 0.128, 19.869], [7.029, 4.469, 19.869], [4.858, 1.56, 19.869], [4.858, 5.902, 19.869], [0.517, 1.56, 19.869], [0.517, 5.902, 19.869], [4.858, 2.299, 22.226], [4.858, 6.64, 22.226], [0.517, 2.299, 22.226], [0.517, 6.64, 22.226], [2.688, 3.731, 22.226], [2.688, 8.072, 22.226], [7.029, 3.731, 22.226], [7.029, 8.072, 22.226], [4.858, 0.128, 23.651], [4.858, 4.469, 23.651], [0.517, 0.128, 23.651], [0.517, 4.469, 23.651], [2.688, 1.56, 23.651], [2.688, 5.902, 23.651], [7.029, 1.56, 23.651], [7.029, 5.902, 23.651]]}, "structure_relaxed_by_DFT": {"cell_angstrom": [[8.682, 0.0, 0.0], [0.0, 8.682, 0.0], [0.0, 0.0, 29.151]], "elements": ["V", "V", "V", "V", "V", "V", "V", "V", "V", "N", "N", "N", "N", "N", "N", "N", "N", "N", "V", "V", "V", "V", "V", "V", "V", "V", "V", "N", "N", "N", "N", "N", "N", "N", "N", "N", "V", "V", "V", "V", "V", "V", "V", "V", "V", "N", "N", "N", "N", "N", "N", "N", "N", "N", "V", "V", "V", "V", "V", "V", "V", "V", "V", "N", "N", "N", "N", "N", "N", "N", "N", "N", "Ga", "Ga", "Ga", "Ga", "Ga", "Ga", "Ga", "Ga", "Ga", "Ga", "Ga", "Ga", "Ga", "Ga", "Ga", "Ga", "Ga", "Ga", "Ga", "Ga", "Ga", "Ga", "Ga", "Ga", "Ga", "Ga", "Ga", "Ga", "Ga", "Ga", "Ga", "Ga", "Ga", "Ga", "Ga", "Ga", "Ga", "Ga", "Ga", "Ga", "Ga", "Ga", "Ga", "Ga", "Ga", "Ga", "Ga", "Ga"], "positions_angstrom": [[1.461, 1.445, 5.735], [1.461, 4.339, 5.735], [1.461, 7.233, 5.735], [4.355, 1.445, 5.735], [4.355, 4.339, 5.735], [4.355, 7.233, 5.735], [7.249, 1.445, 5.735], [7.249, 4.339, 5.735], [7.249, 7.233, 5.735], [0.011, 2.893, 5.5], [0.011, 5.787, 5.5], [0.011, 8.681, 5.5], [2.905, 2.893, 5.5], [2.905, 5.787, 5.5], [2.905, 8.681, 5.5], [5.799, 2.893, 5.5], [5.799, 5.787, 5.5], [5.799, 8.681, 5.5], [0.0, 0.0, 7.63], [0.0, 2.894, 7.63], [0.0, 5.788, 7.63], [2.894, 0.0, 7.63], [2.894, 2.894, 7.63], [2.894, 5.788, 7.63], [5.788, 0.0, 7.63], [5.788, 2.894, 7.63], [5.788, 5.788, 7.63], [1.447, 1.447, 7.63], [1.447, 4.341, 7.63], [1.447, 7.235, 7.63], [4.341, 1.447, 7.63], [4.341, 4.341, 7.63], [4.341, 7.235, 7.63], [7.235, 1.447, 7.63], [7.235, 4.341, 7.63], [7.235, 7.235, 7.63], [1.395, 1.443, 9.786], [1.438, 4.461, 9.821], [1.432, 7.11, 9.736], [4.323, 1.547, 9.789], [4.359, 4.179, 9.807], [4.492, 7.226, 9.741], [7.326, 1.463, 9.829], [7.273, 4.347, 9.942], [7.052, 7.224, 9.768], [0.019, 2.949, 9.715], [-0.08, 5.81, 9.692], [-0.014, -0.059, 9.694], [2.812, 2.908, 9.708], [2.978, 5.784, 9.692], [2.899, 0.001, 9.675], [5.864, 2.883, 9.705], [5.777, 5.68, 9.687], [5.778, 0.097, 9.696], [-0.116, -0.014, 11.633], [0.032, 2.662, 11.736], [0.184, 5.805, 11.707], [2.89, 0.073, 11.669], [2.864, 3.052, 11.711], [2.89, 5.706, 11.617], [5.92, 0.001, 11.674], [5.595, 2.811, 11.723], [5.709, 5.93, 11.692], [1.462, 1.396, 11.825], [1.395, 4.321, 11.841], [1.485, 7.253, 11.711], [4.286, 1.427, 11.823], [4.377, 4.369, 11.813], [4.321, 7.288, 11.713], [7.198, 1.48, 11.85], [7.245, 4.335, 11.895], [7.247, 7.165, 11.744], [5.128, 2.422, 14.405], [5.061, 6.504, 14.27], [0.466, 2.367, 14.396], [0.501, 6.516, 14.282], [2.799, 3.777, 14.408], [2.794, 8.245, 14.282], [7.158, 4.112, 13.902], [7.069, 8.308, 14.308], [4.94, 0.085, 15.884], [4.949, 4.486, 15.988], [0.574, 0.061, 15.864], [0.596, 4.456, 15.959], [2.76, 1.635, 15.921], [2.772, 6.065, 15.83], [7.118, 1.734, 15.977], [7.114, 6.068, 15.937], [2.729, 2.348, 18.35], [2.729, 6.688, 18.35], [7.07, 2.348, 18.35], [7.07, 6.688, 18.35], [4.9, 3.78, 18.35], [4.9, 8.121, 18.35], [0.559, 3.78, 18.35], [0.559, 8.121, 18.35], [2.729, 0.177, 19.775], [2.729, 4.518, 19.775], [7.07, 0.177, 19.775], [7.07, 4.518, 19.775], [4.9, 1.609, 19.775], [4.9, 5.95, 19.775], [0.559, 1.609, 19.775], [0.559, 5.95, 19.775], [4.9, 2.348, 22.132], [4.9, 6.688, 22.132], [0.559, 2.348, 22.132], [0.559, 6.688, 22.132], [2.729, 3.78, 22.132], [2.729, 8.121, 22.132], [7.07, 3.78, 22.132], [7.07, 8.121, 22.132], [4.9, 0.177, 23.556], [4.9, 4.518, 23.556], [0.559, 0.177, 23.556], [0.559, 4.518, 23.556], [2.729, 1.609, 23.556], [2.729, 5.95, 23.556], [7.07, 1.609, 23.556], [7.07, 5.95, 23.556]]}, "notes_on_the_results": {"known_limit": "The work to part is the strained film's, while the metal's surface energy is the unstrained one. The contact angle, the cap on the work of adhesion and any interface energy therefore mix the two, and may be biased where the strain changes the film's area by over 5%, as it does in this cell. The size of that bias wasn't calculated. ", "warnings": ["Ga(010) is a costly face of α-Ga (1.32 J/m², against 0.75 for (100) by the same method), so it overstates how strongly gallium can hold."]}, "run_times": ["search of a film's placings with PET-MAD (120 atoms): 73 s on 16 vCPUs (Intel Xeon).", "r²SCAN+rVV10 relaxation of a slab, 5 runs (48 to 120 atoms): 86 to 417 s each on 16 vCPUs (AMD EPYC, Intel Xeon)."]}